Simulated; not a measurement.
{"formula": "MgHfRh2Ga2", "space_group": "P-3m1", "property": "plasma frequency and Fermi velocity", "method": {"name": "r²SCAN", "program": "The DFT code and BoltzTraP2 26.3.1", "known_error": "In our tests on 28 metals, its plasma frequencies missed the measured ones by 13% in the median and were mostly too high, most of all in the magnets Fe and FeSn, at 1.7 and 2.6 times the measured."}, "notes": ["BoltzTraP2 interpolated the bands from 231 irreducible k-points. The sums over the Fermi surface are at 300 K, without spin–orbit coupling. The plasma frequency is Drude's, unscreened. All electrons are taken to have one mean free path λ, which isn't calculated. Correlations that make electrons heavier are left out."], "structure": {"cell": {"a": 4.329, "c": 5.926}, "sites": [["Mg", "1a", 0, 0, 0], ["Hf", "1b", 0, 0, 0.5], ["Rh", "2d", "1/3", "2/3", 0.245], ["Ga", "2d", "1/3", "2/3", 0.7559]], "relaxed_in": "r²SCAN", "starting_structure": "a calculated one from the Alexandria database"}, "values": {"plasma_frequency_eV": 5.76, "rms_fermi_velocity_1e5_m_per_s": 6.24, "resistivity_times_mean_free_path_1e-16_ohm_m2": 9.73, "lowest_plasma_frequency_eV": 4.7, "highest_plasma_frequency_eV": 6.22, "resistivity_times_mean_free_path_along_best_axis_1e-16_ohm_m2": 8.84, "resistivity_times_mean_free_path_along_worst_axis_1e-16_ohm_m2": 12.2}, "ground_state": {"method": "r²SCAN", "program": "dft", "energy_above_hull_meV_per_atom": 101, "magnetic_order": "none"}, "notes_on_the_results": {"notes": ["The plasma frequency is 6.22 eV in the ab plane and 4.70 along c, with a root mean square of 5.76. On their own k-mesh, these sums have 0.52 states per eV and atom at the Fermi level.", "The resistivity times λ is 8.84 × 10⁻¹⁶ Ω m² in the ab plane and 12.2 along c, with a harmonic mean of 9.73."]}, "run_times": {"this_property": ["r²SCAN single point with band energies, 3 runs (6 atoms, 486 k-points): from 14 s (bands at 101 k-points) to 31 s (bands at 320 k-points) on 4 vCPUs (Intel Xeon), summing to 61 s.", "BoltzTraP2, band interpolation and Boltzmann transport, 2 runs (6 atoms, 6 bands): 7 s (101 irreducible k-points) and 8 s (231 irreducible k-points) on 4 vCPUs (AMD EPYC).", "Together these used 5.1 vCPU-minutes."]}}